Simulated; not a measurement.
{"formula": "CdInPSe", "space_group": "R3m", "property": "point defect", "of": {"defect": "In vacancy"}, "method": {"name": "HSE06 supercell at one k-point, with the atoms held where r²SCAN+rVV10 left them after a search in PBEsol, and corrected for its size", "program": "VASP 6.6.1, with our DFT code for the band gap and the permittivities, and pydefect 0.10.1 for the correction"}, "notes": ["Charges from +3 to −3 were calculated, in a supercell of 48 atoms whose images lie 11.2 Å apart. There, at one mean-value k-point, away from Γ, VASP relaxed 43 defect structures with PBEsol, and then, with r²SCAN+rVV10, the best at each charge that the defect held. A relaxation stops, often at its first step in the second functional, once it is predicted to gain under 4 meV more in the first or 8 meV in the second, and that gain is counted. One that runs out of steps may have up to 50 meV left. The size correction (after Kumagai and Oba) uses a static permittivity of 11.3 to 11.4 by axis."], "caution": "Some of these results are doubtful; see the notes after them.", "structure": {"cell": {"a": 4.211, "c": 20.953}, "sites": [["Cd", "3a", 0, 0, 0], ["In", "3a", 0, 0, 0.4903], ["P", "3a", 0, 0, 0.1207], ["Se", "3a", 0, 0, 0.6165]], "relaxed_in": "r²SCAN+rVV10", "starting_structure": "a calculated one, made by putting other elements into a structure from the Materials Project or the Crystallography Open Database and relaxing it with the learned potential PET-OMat"}, "values": {"host_band_gap_eV": 1.36, "stable_charges": null, "transition_levels": [{"charges": "+3/+1", "above_valence_band_eV": 0.51, "below_conduction_band_eV": 0.85}, {"charges": "+1/-2", "above_valence_band_eV": null, "below_conduction_band_eV": null}, {"charges": "-2/-3", "above_valence_band_eV": 1.31, "below_conduction_band_eV": 0.05}]}, "ground_state": {"method": "r²SCAN+rVV10", "program": "our DFT code", "energy_above_hull_meV_per_atom": 18, "magnetic_order": "none"}, "notes_on_the_results": {"notes": ["VASP then ran HSE06 on seven of the defect's structures and on the perfect cell, with the atoms held. Those are the states that were stable in r²SCAN or might become so, and the hybrid hasn't tested any other charge. The valence-band top is the perfect cell's highest level, moved by r²SCAN's step from its k-point to the true top, and the gap of 1.4 eV is HSE06's by our DFT code.", "The study in r²SCAN has these doubts. The closed shell at a charge of −1 came out unstable beside a stable open one, from whose structure it wasn't started. So a lower form or spin of it may have been missed, and its energy and levels aren't settled. With the Fermi level at the conduction-band bottom, Cd on In's site and a distant vacancy of Cd together cost 1.4 eV less, so there this vacancy may turn into such a pair. The hybrid ran only on its structures, so a level beside a charge of −1 isn't settled here either.", "As the Fermi level rises through the gap, the defect's charge seems to go from +3 to +1, then −2, then −3. (+3/+1) lies 0.51 eV above the valence-band top and 0.85 eV below the conduction-band bottom. It takes more than one electron at once (negative U), and there the charge +2 lies 0.22 eV higher. (+1/−2) isn't settled, and came out 1.23 eV above the valence-band top and 0.13 eV below the conduction-band bottom. It takes more than one electron at once (negative U), and there the charge 0 lies 0.05 eV higher and −1 lies 0.16 eV higher. (−2/−3) lies 1.31 eV above the valence-band top and 0.05 eV below the conduction-band bottom.", "Counting from the valence-band top, the study from r²SCAN+rVV10's energies, in the same gap, has (+3/+1) at 0.28 eV; (+1/−2) at 1.10 eV; (−2/−3) at 1.26 eV. Not all of that study's levels are settled.", "At a charge of −3, its 3 nearest P (at first 2.55 Å away) move about 0.35 Å inwards, and its nearest Se (at first 2.64 Å away) moves about 0.2 Å inwards. At a charge of −2, with one unpaired electron and 65% of the atoms' spin on one P, its 3 nearest P (at first 2.55 Å away) move by up to 0.4 Å inwards, and its nearest Se (at first 2.64 Å away) moves about 0.25 Å inwards. At a charge of +1, one P atom nearby moves 2.6 Å, into the empty site, and then has 2 P at 2.25 Å and 1 Se at 2.37 Å. At a charge of +3, one P atom nearby moves 2.6 Å, into the empty site, and then has 2 P at 2.26 Å and 1 Se at 2.35 Å.", "At a charge of +3 at least one starting structure didn't settle, or rearranged the whole cell, and is left out. At a charge of −1 or above, the vacancy's holes can bond the anions around it in many ways. So further starting structures brought those anions together, or moved one towards the empty site. The most promising new structures, if any, were also relaxed in r²SCAN+rVV10, and count where it finds them clearly lower. A still lower one isn't ruled out. That near the conduction-band bottom, and at so high a charge, (+1/−2) and (−2/−3) may not lie in the gap at all, given the error of the correction for the cell's size.", "At a charge of +1 and +3 it has in effect become P on In's site beside a vacancy of P. No barrier to that change was calculated, so a plain vacancy may persist, with other levels. Only the nearest neighbours are listed, so longer bonds may be left out.", "The remaining notes are on the crystal's structure and ground state.", "At its size, the gap in r²SCAN+rVV10 is typically 20 to 40% too narrow, by our tests, and can be under half the real one."], "on_the_method": {"known_error": "This sort of defect wasn't checked systematically, but donors' levels deeper than 0.1 eV were 0.3 eV from measured ones on average, and anion vacancies' 0.5 eV."}}, "run_times": {"this_property": ["Our DFT code, r²SCAN single point, 2 runs (4 atoms): 6 s (108 k-points) and 8 s (392 k-points) on 4 vCPUs (AMD EPYC).", "Our DFT code, r²SCAN single point with band energies, 5 runs (4 atoms): from 7 s (242 k-points, bands at 12 k-points) to 17 s (242 k-points, bands at 150 k-points) on 4 vCPUs (AMD EPYC), summing to 50 s.", "Our DFT code, HSE06 single point with band energies (4 atoms, 196 k-points, bands at 1 k-point): 36 s on 16 vCPUs (AMD EPYC).", "Our DFT code, r²SCAN DFPT Γ-point phonons, permittivity and Born charges with their ground state (4 atoms, 242 k-points, 1,323-point k-mesh for the density and further k-points of its own for the field's response): 41 s on 16 vCPUs (AMD EPYC).", "pydefect, finite-size charge corrections, 56 runs: 2 to 4 s each on 4 vCPUs, summing to 2.0 min.", "Its runs, timed or not, include those on the perfect crystal, and the semilocal search for the defect's structures."]}}